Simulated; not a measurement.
{"formula": "CoPd3Ge4", "space_group": "Pm", "property": "electric field gradients and quadrupole couplings", "method": {"name": "r²SCAN", "program": "our DFT code", "known_error": "In our tests on 74 crystals, none a known magnet or with a U, 83 quadrupole couplings lay typically 10% from the measured ones, but small ones can be far off, and in four salts with nearly degenerate d orbitals Fe's Mössbauer splittings were mostly 1.6 to 3 times too large."}, "notes": ["The gradients are for atoms at rest. Vzz is the tensor's principal value of largest size. A coupling is the size of eQVzz/h, for the isotope's tabulated quadrupole moment Q (Stone, IAEA, INDC(NDS)-0833, 2021). A site's number counts its element's sites in the structure's order.", "The gradients are those of the magnetic state, whose order, uneven filling of the orbitals or slight distortion can give a site a gradient or an asymmetry that the structure's symmetry forbids. Where it makes a site's atoms differ, the largest is given. An NQR line leaves out the hyperfine field of that order, which would split it.", "The remaining notes are on the crystal's structure and ground state.", "r²SCAN puts the magnetic metals Cr, Fe and Co too low in energy beside many of their compounds, so one that has been made can seem unstable, most of all where that element is among its competing phases.", "r²SCAN can give a metal moments that are too large, or that the real one lacks, and can choose the wrong order."], "caution": "Some of these results are doubtful; see the notes after them.", "structure": {"cell": {"a": 5.633, "b": 3.511, "c": 6.212, "beta": 90.09}, "sites": [["Pd", "1a", 0, 0, 0], ["Pd", "1a", 0.5039, 0, 0.1171], ["Pd", "1b", 0.5097, 0.5, 0.5056], ["Co", "1b", 0.0068, 0.5, 0.6125], ["Ge", "1a", 0.2956, 0, 0.7189], ["Ge", "1a", 0.8313, 0, 0.4022], ["Ge", "1b", 0.181, 0.5, 0.2446], ["Ge", "1b", 0.698, 0.5, 0.8786]], "relaxed_in": "r²SCAN", "starting_structure": "a guess, made by putting other elements into a known structure and scaling its cell"}, "values": {"sites": {"Pd1": {"Vzz_1e21_V_per_m2": 3.26, "asymmetry": 0.38, "isotope": "105Pd", "quadrupole_coupling_size_MHz": 52.0, "highest_NQR_line_MHz": 15.2}, "Pd2": {"Vzz_1e21_V_per_m2": 3.15, "asymmetry": 0.09, "isotope": "105Pd", "quadrupole_coupling_size_MHz": 50.2, "highest_NQR_line_MHz": 15.0}, "Pd3": {"Vzz_1e21_V_per_m2": 4.04, "asymmetry": 0.47, "isotope": "105Pd", "quadrupole_coupling_size_MHz": 64.4, "highest_NQR_line_MHz": 18.6}, "Co": {"Vzz_1e21_V_per_m2": 3.25, "asymmetry": 0.46, "Vzz_axis": "along a", "isotope": "59Co", "quadrupole_coupling_size_MHz": 33.0, "highest_NQR_line_MHz": 6.91}, "Ge1": {"Vzz_1e21_V_per_m2": 7.25, "asymmetry": 0.63, "isotope": "73Ge", "quadrupole_coupling_size_MHz": 34.4, "highest_NQR_line_MHz": 5.54}, "Ge2": {"Vzz_1e21_V_per_m2": 8.69, "asymmetry": 0.56, "isotope": "73Ge", "quadrupole_coupling_size_MHz": 41.2, "highest_NQR_line_MHz": 6.68}, "Ge3": {"Vzz_1e21_V_per_m2": -5.3, "asymmetry": 0.77, "isotope": "73Ge", "quadrupole_coupling_size_MHz": 25.1, "highest_NQR_line_MHz": 3.98}, "Ge4": {"Vzz_1e21_V_per_m2": -7.78, "asymmetry": 0.04, "isotope": "73Ge", "quadrupole_coupling_size_MHz": 36.9, "highest_NQR_line_MHz": 6.14}}}, "ground_state": {"method": "r²SCAN", "program": "our DFT code", "energy_above_hull_meV_per_atom": 18, "magnetic_order": "antiferromagnetic"}, "notes_on_the_results": {"notes": ["By Löwdin's projections, Co's d orbitals hold 7.96 electrons, and dxy + dx²−y² − (dxz + dyz)/2 − dz² is +0.14, with z along the axis of Vzz. These counts move charge from anions to cations, so they compare only between sites with like neighbours, and to about 0.03 electron. A positive imbalance makes Vzz more positive, but uneven p orbitals, which aren't counted, often outweigh it.", "The gradient at Pd1, Pd2 and Pd3 is what is left of large parts that cancel. In our repeats of gradients over 0.3 × 10²¹ V/m² that passed our other checks, our DFT code's and VASP's sizes differed by over a quarter at 3 of 36 sites of Pd and 12 of 55 of Pt.", "At Pd1, Pd2, Pd3, Ge1, Ge2, Ge3 and Ge4, a coarser mesh of k-points may change the gradient by up to a quarter, or by 0.04 × 10²¹ V/m² where it is small."]}, "run_times": {"this_property": ["Our DFT code, r²SCAN single point with electric field gradients, 2 runs (16 atoms, spin-polarised): 2.5 min (360 k-points) and 3.6 min (720 k-points) on 16 vCPUs (AMD EPYC).", "Our DFT code, r²SCAN single point (16 atoms, 360 k-points, spin-polarised): 3.2 min on 16 vCPUs (AMD EPYC).", "Together these used 2.5 vCPU-hours."]}}